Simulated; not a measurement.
{"formula": "Th2Fe17H3", "space_group": "R-3m", "property": "Bader charges", "method": {"name": "r²SCAN, with Bader's analysis of the density", "program": "our DFT code", "known_error": "In our tests on over 100 crystals, our DFT code's and VASP's mean charges of an element differed by 0.01 e in the median, and by about 0.3 e at most, in perchlorates, where our DFT code's match a calculation with all the electrons."}, "notes": ["Sites are numbered by element in the order of the structure's list, and are given only where an element's atoms differ by 0.05 e or more.", "A Bader charge is not an oxidation state: in a salt it's usually smaller, and in an alloy it also counts how the atoms share the space.", "Our own script averages the atoms' charges, and gives any maximum of the density on a bond between two like atoms of a non-metal or metalloid to those atoms.", "Electrons between the atoms, as in an electride, count as an atom's unless the density has a maximum there.", "The values leave out spin–orbit coupling.", "The remaining notes are on the crystal's structure and ground state.", "r²SCAN can give a metal moments that are too large, or that the real one lacks, and can choose the wrong order.", "r²SCAN puts the magnetic metals Cr, Fe and Co too low in energy beside many of their compounds, so this crystal's energy above the hull may be too high."], "structure": {"cell": {"a": 8.692, "c": 12.502}, "sites": [["Th", "6c", 0, 0, 0.3417], ["Fe", "6c", 0, 0, 0.0959], ["Fe", "9d", 0.5, 0, 0.5], ["Fe", "18f", 0.2811, 0, 0], ["Fe", "18h", 0.165, 0.835, 0.1744], ["H", "9e", 0.5, 0, 0]], "relaxed_in": "r²SCAN", "starting_structure": "a calculated one from the Materials Project"}, "values": {"mean_charges_e": {"Th": 1.72, "Fe": -0.11, "H": -0.52}, "charges_of_unlike_sites_e": {"Fe1": 0.07, "Fe2": -0.21, "Fe3": -0.07, "Fe4": -0.16}, "mean_basin_volumes_Å3": {"Th": 20.8, "Fe": 12.8, "H": 4.6}}, "ground_state": {"method": "r²SCAN", "program": "our DFT code", "energy_above_hull_meV_per_atom": 77, "magnetic_order": "ferromagnetic"}, "run_times": {"this_property": ["Our DFT code, r²SCAN single point with Bader charges (22 atoms, 400 k-points, spin-polarised): 76 s on 16 vCPUs (AMD EPYC)."]}}